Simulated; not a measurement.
{"material": "A free film of β (C2/m) Ga2O3 with (001) faces, 6 layers of cations thick, in a 2×1 cell, at its crystal's own lattice, with 1 × (H2O taken up) on each face of the cell", "series": ["A free film of β (C2/m) Ga2O3 with (001) faces, 6 layers of cations thick, in a 2×1 cell, at its crystal's own lattice, with n × (H2O taken up) on each face of the cell. What changes is the number n.", "A free film of β (C2/m) Ga2O3 with (001) faces, 6 layers of cations thick, in a 2×1 cell, at its crystal's own lattice, with both faces ended alike. What changes is the ending."], "method": "Plane-wave PAW DFT in VASP 6.6.1, with static nuclei and a 600 eV cutoff, on a neutral periodic film of Ga24O38H4 with 14 Å of vacuum and a dipole correction. It was cut from the crystal's r²SCAN+rVV10 structure (indexed on a cell of 12.246, 3.042 and 5.813 Å at 90.0°, 103.8° and 90.0°), with a face of 6.084 × 6.309 Å at 76.0°. Energies are on a 3×3 k-mesh. Levels are on a 3×4 one with Γ, which can miss a band's edge, and so are HSE06's energies, as differences from r²SCAN+rVV10's. One-shot HSE06 is HSE06's energy and levels on r²SCAN+rVV10's orbitals, without self-consistency. There is no vibrational energy, substrate or electrode. The learned potential PET-MAD, with an electrostatic term of ours, relaxed 620 arrangements of a face on 2 cuts of the crystal, with the inside held, and then 28 whole films. It also relaxed 1 start made from the forms that like films take at another thickness or strain, in a smaller cell or in a like compound. With steps from PET-MAD, r²SCAN+rVV10 relaxed 3 structures, and this is the lowest that keeps the phase. The others ended +0.04 and +0.64 eV from it. No larger cell was searched, and no other phase unless this film or a like one fell into it. Its cations were cut only as they can be in the face's smallest cell. Every atom was free, with no symmetry. The other functionals' values are single points on that structure and on its crystal's. By our own marks, a film keeps its phase if at most a twentieth of its middle layers' bonds break, as few are new, and as vectors they lie within 0.35 Å of the crystal's on average. A bond that moves by over 1.2 Å counts as broken.", "known_errors": ["r²SCAN+rVV10's adsorption energies of water, with no vibrations, against 10 heats measured on oxides' powders: 39% off on average (our mark is 25%), and 10 are too large in size; the changes between them are 59% off (mark 50%), and 26 of 33 go the right way. This missed our marks.", "r²SCAN+rVV10's adsorption energies of water and ammonia, with no vibrations, against 6 from thermal desorption off single faces of TiO2 and MgO: 24% off on average (our mark is 25%), and 5 are too large in size; the changes between them are 40% off (mark 50%), and 6 of 6 go the right way. This met our marks.", "r²SCAN+rVV10's surface energies with water, against 7 measured on powders: 62% off on average (our mark is 25%), and 0 are too large in size; the changes between them are 92% off (mark 50%), and 13 of 17 go the right way. This missed our marks.", "The crystals' ionisation energies in HSE06, one-shot or self-consistent, against 9 from photoemission on oxides and GaN: 7% off on average (our mark is 10%), and 3 are too large in size; the changes between them are 71% off (mark 50%), and 24 of 27 go the right way. This missed our marks.", "A search with twice the effort, from another seed, found a lower form, by over 0.02 J/m², in 3 of 34 films with an ending or moved ions that keep their phase. The largest gain was 0.09 J/m², or 8% of their mean surface energy.", "The records give the forms so found, but a film with no such start may have missed as much.", "With hydrogen on the faces, the levels depend on which of several nearly tied arrangements is lowest. In 33 of our first 94 watered films with several forms, those within 0.1 eV of each other differed by over 0.5 eV in the vacuum's step, and by up to 1.9 eV, or 30% of an ionisation energy.", "In PBEsol, Quantum ESPRESSO's energies for each area differ from VASP's by 1.1% on average, in 82 of our bare films.", "On average over the 11 of our bare Ga2O3 films that had both, one-shot HSE06 differs from self-consistent HSE06 by 0.3% in the energy for each area, +0.09 eV (+1.2%) in the ionisation energy and +0.02 eV (+0.5%) in the gap."], "thickness_at_the_crystal's_density_nm": 1.69, "r²SCAN+rVV10_phase": "Of the 56 bonds that its middle has as cut, it has broken 0, and it has made 0 new. As vectors they lie 0.03 Å from the crystal's. The coordination there is 4.9. So it keeps its phase.", "energies": {"about": "The film's energy over that of its crystal and the gases, for the area of its two faces, so it's their mean. The cell takes up 2 H2O, as free molecules at 0 K.", "surface_energy_J_per_m2": {"r²SCAN+rVV10": 0.628, "r²SCAN": 0.464, "PBEsol": 0.348, "LDA": 0.34, "one-shot HSE06": 0.376, "spread_as_percent_of_the_main_value": 46}, "the_compound's_usual_phase": "β (C2/m)", "the_film's_energy_over_that_phase's_crystal_and_the_gases_meV_per_cation": {"r²SCAN+rVV10": 121.6, "r²SCAN": 89.8, "PBEsol": 67.4, "LDA": 65.8, "one-shot HSE06": 72.9}, "coverage": "2.68 × (H2O taken up) per nm²", "energy_of_the_change_from_the_bare_film_eV": {"for": "each (H2O taken up)", "r²SCAN+rVV10": -2.245, "r²SCAN": -2.083, "PBEsol": -2.054, "LDA": -2.576, "one-shot HSE06": -1.841, "methods_agree_on_the_sign": "yes"}}, "r²SCAN+rVV10_stress": {"about": "The film's stress beyond its crystal's, as the mean of its two faces. It's positive where a face would shrink, and x is along the cell's first axis.", "surface_stress_N_per_m": {"xx": -2.42, "yy": -0.23, "xy": -0.01}}, "levels_eV": {"the_top's_vacuum_over_the_bottom's": {"r²SCAN+rVV10": 0.0, "r²SCAN": 0.0, "PBEsol": 0.0, "LDA": 0.0}, "about_the_edges": "Against the vacuum beside each face. The film's own edges are its last filled and first empty levels, wherever in the film they lie. The crystal's edges are those of the bulk, placed by the mean potential at the middle layers' cations, so they leave out surface states and confinement.", "the_film's_own_edges": {"r²SCAN+rVV10": {"top": {"ionisation_energy": 7.27, "electron_affinity": 4.44}, "bottom": {"ionisation_energy": 7.27, "electron_affinity": 4.44}, "gap": 2.83}, "one-shot HSE06": {"top": {"ionisation_energy": 8.13, "electron_affinity": 4.12}, "bottom": {"ionisation_energy": 8.13, "electron_affinity": 4.12}, "gap": 4.02}}, "the_crystal's_edges": {"r²SCAN+rVV10": {"top": {"ionisation_energy": 7.59, "electron_affinity": 4.64}, "bottom": {"ionisation_energy": 7.59, "electron_affinity": 4.64}, "gap": 2.94}, "one-shot HSE06": {"top": {"ionisation_energy": 8.43, "electron_affinity": 4.31}, "bottom": {"ionisation_energy": 8.43, "electron_affinity": 4.31}, "gap": 4.12}}, "change_in_the_crystal's_ionisation_energy_from_the_bare_film_as_the_faces'_mean": {"r²SCAN+rVV10": -0.88, "one-shot HSE06": -0.89, "methods_agree_on_the_sign": "yes"}}, "r²SCAN+rVV10_structure": {"about": "Coordinations are Hoppe's effective ones, with their weighted bond lengths. An anion's charge is Bader's, with its hydrogens'. A face's anions are those down to 1.2 Å under its outer layer of cations.", "space_group_within_0.05_A": "P-1", "its_cut_leaves_two_like_faces": true, "the_crystal": {"coordination": 4.9, "bond_A": 1.931, "bader_charge_e": 1.95, "anions": ["8 O on 3 cations at 1.89 Å, -1.30 e", "4 O on 4 cations at 2.01 Å, -1.31 e"]}, "layers_of_cations_from_the_top": {"coordination": [4.5, 4.9, 4.9, 4.9, 4.9, 4.5], "bond_A": [1.893, 1.922, 1.929, 1.929, 1.922, 1.893], "bader_charge_e": [1.93, 1.96, 1.95, 1.95, 1.96, 1.93]}, "spacings_between_them_A": [2.935, 2.694, 2.927, 2.694, 2.934], "their_changes_from_the_crystal's_percent": [0.1, -0.8, -0.1, -0.8, 0.1], "each_face's_anions_and_any_foreign_ones_inside": {"top": ["1 O on 2 cations at 1.84 Å, -1.26 e", "4 O on 3 cations at 1.88 Å, -1.30 e", "2 OH on 2 cations at 1.94 Å, -0.63 e"], "bottom": ["1 O on 2 cations at 1.84 Å, -1.26 e", "4 O on 3 cations at 1.88 Å, -1.30 e", "2 OH on 2 cations at 1.94 Å, -0.63 e"]}, "cell_A": [[6.084, 0.0, 0.0], [1.521, 6.123, 0.0], [0.0, 0.0, 32.3]], "fractional_positions": {"H": "0.7017 0.2305 0.7839; 0.2011 0.0375 0.7526; 0.6207 0.6752 0.2474; 0.1203 0.4823 0.2161", "O": "0.6705 0.3635 0.7678; 0.4487 0.0484 0.7488; 0.0335 0.0393 0.7471; 0.8387 0.6503 0.7246; 0.3448 0.6366 0.7240; 0.1709 0.3133 0.6941; 0.6861 0.2675 0.6882; 0.5303 0.8782 0.6576; 0.0318 0.8806 0.6568; 0.8707 0.5222 0.6286; 0.3690 0.5212 0.6285; 0.2163 0.1377 0.5989; 0.7162 0.1347 0.5973; 0.5490 0.8023 0.5766; 0.0499 0.8031 0.5766; 0.8947 0.4191 0.5447; 0.3955 0.4192 0.5446; 0.2379 0.0489 0.5189; 0.7376 0.0482 0.5183; 0.0842 0.6636 0.4816; 0.5839 0.6627 0.4811; 0.4263 0.2924 0.4553; 0.9272 0.2927 0.4553; 0.7720 0.9086 0.4233; 0.2728 0.9095 0.4233; 0.1056 0.5771 0.4027; 0.6056 0.5742 0.4011; 0.4530 0.1908 0.3714; 0.9513 0.1897 0.3714; 0.7902 0.8315 0.3431; 0.2915 0.8340 0.3423; 0.1358 0.4449 0.3118; 0.6510 0.3994 0.3058; 0.4771 0.0761 0.2760; 0.9831 0.0623 0.2754; 0.7883 0.6734 0.2529; 0.3731 0.6643 0.2512; 0.1516 0.3492 0.2322", "Ga": "0.4406 0.3215 0.7263; 0.9012 0.3303 0.7252; 0.5460 0.8147 0.7148; 0.0558 0.7974 0.7120; 0.1599 0.3611 0.6380; 0.6597 0.3627 0.6348; 0.7913 0.8339 0.6212; 0.2934 0.8331 0.6208; 0.4738 0.1065 0.5543; 0.9730 0.1058 0.5543; 0.1039 0.5838 0.5365; 0.6038 0.5843 0.5361; 0.2180 0.1273 0.4639; 0.7179 0.1279 0.4634; 0.8487 0.6059 0.4457; 0.3481 0.6051 0.4456; 0.5285 0.8788 0.3792; 0.0307 0.8780 0.3788; 0.1623 0.3491 0.3652; 0.6621 0.3508 0.3619; 0.7660 0.9151 0.2880; 0.2759 0.8981 0.2852; 0.9208 0.3824 0.2748; 0.3814 0.3913 0.2738"}}, "notes_on_the_results": {"doubts": ["It lies on another cut of the crystal than the one that breaks the fewest bonds, on which it ended higher or left its phase. Like films may lie on either cut, and a difference between them can be mainly due to that."]}, "run_times": ["a crystal's r²SCAN+rVV10 relaxation in VASP, with steps from PET-MAD (10 atoms): 616 s on 16 vCPUs (AMD EPYC).", "a search of the faces with the learned potential PET-MAD, 7 runs (30 to 66 atoms): 89 to 271 s each on 16 vCPUs (AMD EPYC, Intel Xeon).", "a film's r²SCAN+rVV10 relaxation in VASP, with steps from PET-MAD, 4 runs (30 atoms): 316 to 774 s each on 16 vCPUs (AMD EPYC, Intel Xeon).", "a film's r²SCAN+rVV10 relaxation in VASP, with steps from PET-MAD, 3 runs (66 atoms): 673 to 2,060 s each on 32 vCPUs (AMD EPYC).", "relaxations with the learned potential PET-MAD, 6 runs (30 to 66 atoms): 16 to 46 s each on 8 vCPUs (AMD EPYC, Intel Xeon).", "a film's single points in VASP, in r²SCAN+rVV10, r²SCAN, PBEsol and the LDA, with Bader's charges by critic2 (66 atoms): 742 s on 32 vCPUs (AMD EPYC).", "a film's one-shot HSE06 single point in VASP, after one in r²SCAN+rVV10 (66 atoms): 1,103 s on 32 vCPUs (AMD EPYC).", "a crystal's single points in VASP, in r²SCAN+rVV10, r²SCAN, PBEsol and the LDA, with Bader's charges by critic2, 2 runs (10 to 20 atoms): 281 to 655 s each on 16 vCPUs (AMD EPYC, Intel Xeon).", "a crystal's one-shot HSE06 single point in VASP, after one in r²SCAN+rVV10, 3 runs (10 to 20 atoms): 401 to 800 s each on 16 vCPUs (AMD EPYC).", "a film's single points in VASP, in r²SCAN+rVV10, r²SCAN, PBEsol and the LDA, with Bader's charges by critic2 (30 atoms): 1,220 s on 16 vCPUs (Intel Xeon).", "a film's one-shot HSE06 single point in VASP, after one in r²SCAN+rVV10 (30 atoms): 635 s on 16 vCPUs (AMD EPYC).", "a crystal's single points in VASP, in r²SCAN+rVV10, r²SCAN, PBEsol and the LDA, with Bader's charges by critic2 (10 atoms): 252 s on 8 vCPUs (AMD EPYC).", "a molecule's r²SCAN+rVV10 relaxation in VASP, and its single points in the other functionals (3 atoms): 457 s on 16 vCPUs (AMD EPYC)."]}